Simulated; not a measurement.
{"formula": "Rb3NaSe2", "space_group": "Ibam", "property": "refractive index and optical absorption", "method": {"name": "r²SCAN+rVV10 by independent particles, moved to HSE06's gap, without excitons, local fields, phonons or spin–orbit coupling", "program": "dft", "known_error": "In our tests on 54 crystals with direct gaps over 1.2 eV, it missed the refractive index measured below the gap by 3% on average, while Abbe numbers were about a quarter too high, and absorption near the edge was often only half the measured."}, "notes": ["The onsets share the error of HSE06's gap. In our tests on 150 semiconductors to which it gave 1 to 4 eV, HSE06 missed the measured gap by 0.3 eV on average, and was up to about 1 eV too narrow in ionic ones.", "The remaining notes are on the crystal's structure and ground state.", "The gap in r²SCAN+rVV10 is typically 20 to 30% too narrow, by our tests."], "caution": "Some of these results are doubtful; see the notes after them.", "values": {"refractive_index_at_long_wavelengths": 1.9, "electronic_permittivity": 3.6, "refractive_index_at_589_nm": 2.0, "refractive_index_at_589_nm_by_polarisation": {"along a": 2.02, "along b": 2.01, "along c": 1.98}, "birefringence_at_long_wavelengths": 0.025, "birefringence_at_589_nm": 0.037, "abbe_number": null, "onset_of_direct_absorption_at_1_per_μm_eV": 2.89, "onset_above_band_gap_eV": 0.16, "onset_of_direct_absorption_at_10_per_μm_eV": 3.71, "direct_absorption_at_589_nm_per_μm": 0, "efficiency_of_an_ideal_solar_cell_0.5_μm_thick_by_direct_absorption_percent": 5.5}, "structure": {"cell": {"a": 7.769, "b": 15.789, "c": 6.977}, "sites": [["Rb", "4a", 0, 0, 0.25], ["Rb", "8j", 0.2069, 0.3206, 0], ["Na", "4b", 0.5, 0, 0.25], ["Se", "8j", 0.2118, 0.6105, 0]], "relaxed_in": "r²SCAN+rVV10", "starting_structure": "a calculated one from the Alexandria database"}, "ground_state": {"method": "r²SCAN+rVV10", "program": "dft", "energy_above_hull_meV_per_atom": 41, "magnetic_order": "none"}, "notes_on_the_results": {"notes": ["Every transition is moved up by 0.47 eV, which makes the least direct gap 2.74 eV, as in HSE06. That is also its band gap.", "The transition across r²SCAN+rVV10's least direct gap, at Γ, is forbidden or nearly so: its Kane energy 2|p|²/m is under 0.01 eV. The first transition at that point whose mean Kane energy is 1 eV or more lies 0.13 eV higher.", "Some polarisation reaches 1 per μm at 2.87 eV, and at 2.99 eV all of them do, a spread of 0.12 eV. By axis, it is first reached at 2.89 eV along a, 2.99 eV along b and 2.87 eV along c.", "Up to 10 eV, the mean ε₂, smoothed by 0.1 eV, has peaks of 5.1 at 4.9 eV, 5.4 at 5.7 eV and 4.3 at 6.7 eV.", "The mean index rises by 0.1008 from 656 to 486 nm, for an Abbe number of 9.9, which doesn't count, since the crystal absorbs at or near those wavelengths.", "Sunlight (AM1.5G) offers 3.6 mA/cm² above the band gap of 2.74 eV, of which a film 500 nm thick on a mirror, with no reflection at its front, absorbs 2.5. With only the radiative loss of a perfect absorber with that gap, a film's efficiency would be 5.5%.", "Spin–orbit coupling, which is left out, narrows the band gap by 0.05 eV, and may move the onsets by as much."]}, "run_times": {"this_property": ["HSE06 single point with band energies (12 atoms, 32 k-points, bands at 4 k-points): 41 s on 16 vCPUs (Intel Xeon).", "r²SCAN+rVV10 single point with independent-particle optics (12 atoms, 48 k-points, 141 bands, k·p interpolation between the k-points): 75 s on 4 vCPUs (Intel Xeon).", "r²SCAN+rVV10 single point with independent-particle optics (12 atoms, 48 k-points, 1 k-point for the optics, 25 empty bands): 45 s on 4 vCPUs (Intel Xeon).", "Together these used 19 vCPU-minutes."]}}